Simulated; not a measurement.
{"formula": "Sc4Zr2S9", "space_group": "P-3c1", "property": "electric field gradients and quadrupole couplings", "method": {"name": "r²SCAN", "program": "dft", "known_error": "In our tests on 74 crystals, 83 quadrupole couplings of various elements lay typically 10% from the measured ones, and within 25% four times in five, though small ones can be far off."}, "notes": ["The gradients are for atoms at rest. Vzz is the tensor's principal value of largest size. A coupling is the size of eQVzz/h, for the isotope's tabulated quadrupole moment Q (Stone, IAEA, INDC(NDS)-0833, 2021). A site's number counts its element's sites in the structure's order."], "caution": "Some of these results are doubtful; see the notes after them.", "structure": {"cell": {"a": 6.452, "c": 17.697}, "sites": [["Sc", "4d", "1/3", "2/3", 0.0137], ["Sc", "4d", "1/3", "2/3", 0.3251], ["Zr", "4c", 0, 0, 0.1627], ["S", "6f", 0.3213, 0, 0.25], ["S", "12g", 0.0242, 0.3536, 0.9174]], "relaxed_in": "r²SCAN", "starting_structure": "a calculated one from the Alexandria database"}, "values": {"sites": {"Sc1": {"Vzz_1e21_V_per_m2": 0.06, "asymmetry": 0.0, "Vzz_axis": "along c", "isotope": "45Sc", "quadrupole_coupling_size_MHz": 0.314, "highest_NQR_line_MHz": 0.067}, "Sc2": {"Vzz_1e21_V_per_m2": -0.45, "asymmetry": 0.0, "Vzz_axis": "along c", "isotope": "45Sc", "quadrupole_coupling_size_MHz": 2.39, "highest_NQR_line_MHz": 0.512}, "Zr": {"Vzz_1e21_V_per_m2": -8.4, "asymmetry": 0.0, "isotope": "91Zr", "quadrupole_coupling_size_MHz": 35.7, "highest_NQR_line_MHz": 10.7}, "S1": {"Vzz_1e21_V_per_m2": -2.31, "asymmetry": 0.47, "isotope": "33S", "quadrupole_coupling_size_MHz": 3.87, "highest_NQR_line_MHz": 2.0}, "S2": {"Vzz_1e21_V_per_m2": -3.28, "asymmetry": 0.35, "isotope": "33S", "quadrupole_coupling_size_MHz": 5.5, "highest_NQR_line_MHz": 2.81}}}, "ground_state": {"method": "r²SCAN", "program": "dft", "energy_above_hull_meV_per_atom": 69, "magnetic_order": "none"}, "notes_on_the_results": {"notes": ["At Zr, S1 and S2, a coarser mesh of k-points may change the gradient by up to a quarter, or by 0.04 × 10²¹ V/m² where it is small.", "The remaining notes are on the crystal's structure and ground state.", "The ground state's Fermi level lies about 0.5 eV above a gap of about 1.4 eV, with 4 electrons between them for every 30 atoms."]}, "run_times": {"this_property": ["r²SCAN single point with electric field gradients, 2 runs (30 atoms): 16 s (144 k-points) and 39 s (192 k-points) on 16 vCPUs (Intel Xeon)."]}}